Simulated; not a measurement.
{"formula": "KCN7", "space_group": "P2_1/c", "property": "large polarons", "method": {"name": "r²SCAN, by Fröhlich's model and Feynman's solution of it, from the band masses, the Born charges and the vibrations at Γ", "program": "dft", "known_error": "In our tests on six simple semiconductors and halides, the electrons' coupling lay within 20% of the value that follows from measurements in five (listed by Devreese, arXiv:cond-mat/0004497) and was half of it in CuCl (whose measured phonon we took from memory), and holes, edges of d or f bands and compounds of Pb, Bi or Po weren't tested."}, "notes": ["Masses are in electron masses, at the polar phonons' energy from each band edge, and α is the Fröhlich coupling. The model leaves out short-range forces, which can trap a carrier whatever its α.", "Here k is in the reciprocal vectors of the cell that is given.", "The remaining notes are on the crystal's structure and ground state.", "The gap in r²SCAN is typically 20 to 30% too narrow, by our tests."], "values": {"electron_frohlich_coupling": 12.2, "electron_polaron_binding_meV": null, "electron_polaron_mass_m_e": null, "hole_frohlich_coupling": null, "hole_polaron_binding_meV": null, "hole_polaron_mass_m_e": null, "mean_longitudinal_polar_phonon_meV": 21}, "structure": {"cell": {"a": 9.837, "b": 6.322, "c": 8.561, "beta": 95.66}, "sites": [["K", "4e", 0.1701, 0.233, 0.0749], ["C", "4e", 0.2828, 0.6874, 0.2598], ["N", "4e", 0.1141, 0.7239, 0.3905], ["N", "4e", 0.1613, 0.5875, 0.8616], ["N", "4e", 0.1896, 0.5756, 0.3271], ["N", "4e", 0.2696, 0.6046, 0.7779], ["N", "4e", 0.3795, 0.584, 0.1795], ["N", "4e", 0.4603, 0.2331, 0.956], ["N", "4e", 0.4595, 0.6926, 0.112]], "relaxed_in": "r²SCAN", "starting_structure": "a measured one from the Crystallography Open Database"}, "ground_state": {"method": "r²SCAN", "program": "dft", "energy_above_hull_meV_per_atom": 384, "magnetic_order": "none"}, "notes_on_the_results": {"notes": ["ε∞ is 2.46 and ε₀ is 4.33, and 1/ε∞ − 1/ε₀, as a mean over directions, is 0.179. The longitudinal polar modes that screen most lie between 13 and 23 meV.", "Electrons, at the zone-boundary point k = (0.5, 0, 0): the conductivity mass is 4.7, and α uses ⟨√m⟩² = 6.8. Summed over the polar modes, α is 12.22, and with a mean phonon of 22 meV the length √(ħ/2mω) is 5.1 Å. The polaron is bound by 403 meV, and its mass is 5100. With the band's anisotropy, the coupling is taken to add to the polaron's mass as α = 16.08 would in a round band. By direction and band, the masses run from about 2.4 to 46 or more, so one mass stands for them only roughly. The polaron's binding and mass count as no value, since so strongly coupled a carrier may well trap itself and hop, which a large polaron's model doesn't describe.", "Holes, at a point near k = (0.18, 0.03, 0.4): their bands are flat in some direction, so they have no mass, and the model doesn't apply."]}, "run_times": {"this_property": ["r²SCAN DFPT Γ-point phonons, permittivity and Born charges with their ground state (36 atoms, 18 k-points, further k-points of its own for the field's response): 90 s on 16 vCPUs (Intel Xeon).", "r²SCAN single point with band energies, 2 runs (36 atoms, 18 k-points): 37 s (bands at 105 k-points) and 75 s (bands at 393 k-points) on 16 vCPUs (Intel Xeon).", "r²SCAN single point with band energies (36 atoms, 18 k-points, bands at 1 k-point): 13 s on 4 vCPUs (Intel Xeon).", "Together these used 55 vCPU-minutes."]}}